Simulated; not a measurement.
{"formula": "Y6Zn23", "space_group": "Fm-3m", "property": "surface energy and work function", "of": {"face": "(1 0 0)", "terminations": ["4 Zn, with Y at 0.45 Å beneath it as cut", "4 Zn, with Y4Zn3 at 1.56 Å beneath it as cut"]}, "method": {"name": "r²SCAN on a slab", "program": "dft", "known_error": "In our r²SCAN tests, work functions were 0.2 eV too low on average and up to 0.7 (37 faces of 16 crystals), and five elements' mean surface energies within 21% of measurement; compounds' are untested."}, "notes": ["The surface stress is rough: in our test on one face of a metal, it went from 0.8 to 1.9 N/m with the mesh and the thickness.", "The cut breaks 30.4 Zn–Zn (2.57 to 2.73 Å), 20.3 Y–Zn (3.05 to 3.18 Å) and 5.1 Y–Y (3.70 Å) bonds per nm², for the two new faces together.", "The slab's two sides differ, so its energy and stress are their means, and any pair of numbers is in the order of the terminations.", "The slab is bare and stoichiometric. A learned potential (PET-OMat) chose its cut and starting positions, from which r²SCAN relaxed it, with its middle held. A reconstruction may have been missed, and no other thickness was tried."], "structure": {"cell": {"a": 12.565}, "sites": [["Y", "24e", 0.2915, 0, 0], ["Zn", "4a", 0, 0, 0], ["Zn", "24d", 0, 0.25, 0.25], ["Zn", "32f", 0.1239, 0.1239, 0.1239], ["Zn", "32f", 0.3277, 0.3277, 0.3277]], "relaxed_in": "r²SCAN", "starting_structure": "a calculated one from the Materials Project", "slab": {"atoms": 58, "thickness_A": 12.6, "surface_cell": {"a": 8.88, "b": 8.88, "gamma": 90.0}}}, "values": {"mean_surface_energy_J_per_m2": 1.32, "work_function_eV": [4.01, 4.25], "mean_tensile_surface_stress_averaged_over_directions_N_per_m": 0.3, "outer_atoms_move_out_from_slab_middle_A": [{"Zn": -0.23}, {"Zn": -0.18}]}, "ground_state": {"method": "r²SCAN", "program": "dft", "energy_above_hull_meV_per_atom": 19, "magnetic_order": "none"}, "notes_on_the_results": {"notes": ["Another cut of this face gives 1.29 J/m², as the mean of its two sides."]}, "run_times": {"this_property": ["The learned potential PET-OMat, first guess at the structure, which DFT may not use (29 atoms): 7 s on 4 vCPUs (AMD EPYC).", "The learned potential PET-OMat, screening and relaxations of candidate slabs, 4 runs: from 46 s (at most 112 atoms, 1 face) to 1.7 min (at most 169 atoms, 3 faces) on 16 vCPUs, summing to 4.9 min.", "r²SCAN relaxation in a fixed cell, 6 runs (cell with vacuum): from 28 s (58 atoms, 25 k-points, 5 steps) to 6.5 min (87 atoms, 15 k-points, 6 steps) on 16 vCPUs, summing to 15 min.", "r²SCAN single point, 9 runs: from 30 s (58 atoms, 49 k-points, cell with vacuum) to 6.1 min (87 atoms, 35 k-points, cell with vacuum) on 16 vCPUs, summing to 20 min.", "Together these used 11 vCPU-hours.", "These runs were for 6 cuts of its faces together."]}}